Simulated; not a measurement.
{"formula": "Ba2Au4AlGe3", "space_group": "P-4m2", "property": "orbital make-up of the electronic states", "method": {"name": "r²SCAN, with Löwdin's projections of the states", "program": "our DFT code", "known_error": "In our tests on 61 crystals, our DFT code and VASP agreed within 0.05 eV on a centre and 1 point on a share nine times in ten, but another choice of orbitals often changes a share by 10 to 60% of itself, and typically moves a centre by 0.1 eV, or by 0.3 for an early metal's d and 0.7 for a metal's p."}, "notes": ["Our DFT code projects the states on free atoms' orbitals, made orthogonal by Löwdin's method, and our own script averages over energy, so counts and shares are approximate.", "A shell's centre is the mean energy of the middle 80% of its filled states, over all its element's atoms, and its marks are the means around their 10% and 90% points. Its count includes its share of the bonds, so a formally empty shell has one too.", "Energies are from the Fermi level, and states are counted down to −12 eV, or −17 for Ba 5p, Al 3p, Ge 4s and Ge 4p. A shell may have gaps between its marks, so its centre is a mean and needn't be a level. Weight in a distant band can pull a mark far out, and the centre too.", "Densities of states are of both spins, and are converged to about 5%, except beside narrow peaks and in dips. Those at the Fermi level are averaged over about 0.1 eV, so beside a steep edge they take in its tail.", "The rest of the states lies in shells that aren't named, such as most elements' outer s, or in no orbital, as between the atoms. Most metals' empty p shells aren't projected on, so their neighbours' counts and shares take in part of that weight.", "The empty d shell of Ba is projected on for the shares, and not for the counts.", "The d shell of Ba is wide enough to take in part of the neighbours' states, so its weight at the Fermi level can be too high.", "These states are calculated without spin–orbit coupling, which would split Au 5d and Ba 5p."], "structure": {"cell": {"a": 4.578, "c": 10.799}, "sites": [["Ba", "2g", 0, 0.5, 0.2455], ["Au", "1a", 0, 0, 0], ["Au", "1b", 0.5, 0.5, 0], ["Au", "2g", 0, 0.5, 0.6221], ["Al", "1c", 0.5, 0.5, 0.5], ["Ge", "1d", 0, 0, 0.5], ["Ge", "2g", 0, 0.5, 0.8712]], "relaxed_in": "r²SCAN", "starting_structure": "a calculated one from the Alexandria database"}, "values": {"filled_shells": {"Ba 5p": {"electrons_per_atom": 6.0, "centre_eV": -13.35, "lower_mark_eV": -13.5, "upper_mark_eV": -12.2}, "Au 5d": {"electrons_per_atom": 9.6, "centre_eV": -4.98, "lower_mark_eV": -6.0, "upper_mark_eV": -3.5}, "Al 3p": {"electrons_per_atom": 2.3, "centre_eV": -3.17, "lower_mark_eV": -8.9, "upper_mark_eV": -0.3}, "Ge 4s": {"electrons_per_atom": 1.7, "centre_eV": -8.37, "lower_mark_eV": -10.1, "upper_mark_eV": -2.5}, "Ge 4p": {"electrons_per_atom": 3.2, "centre_eV": -2.96, "lower_mark_eV": -6.4, "upper_mark_eV": -0.4}}, "states_at_the_fermi_level_per_eV_per_atom": 0.41, "mean_states_per_eV_per_atom_in_ranges_from_the_fermi_level": {"−1.5 to 0 eV": 0.48, "−0.3 to 0 eV": 0.47, "0 to 0.3 eV": 0.38, "0 to 1.5 eV": 0.32}, "shares_at_the_fermi_level_percent": {"Ge 4p": 38, "Ba 5d": 23, "Al 3p": 12, "Au 5d": 12, "Ge 4s": 4, "the rest": 12}, "states_at_the_fermi_level_per_eV_per_atom_of_its_element": {"Ba 5d": 0.47, "Au 5d": 0.12, "Al 3p": 0.5, "Ge 4s": 0.048, "Ge 4p": 0.52}}, "ground_state": {"method": "r²SCAN", "program": "our DFT code", "energy_above_hull_meV_per_atom": 44, "magnetic_order": "none"}, "notes_on_the_results": {"notes": ["Within 1.5 eV of the Fermi level the density of states, per eV and atom and averaged over about 0.1 eV, is highest (0.54) at −1.00 eV. It stays above half of that from −2.68 to +1.33 eV, which reaches beyond those 1.5 eV. Within 1.5 eV of the Fermi level it is lowest (0.14) at the upper end of that range."]}, "run_times": {"this_property": ["Our DFT code, r²SCAN single point with density of states, 2 runs (10 atoms, 256 k-points, 1,176-point k-mesh for the density of states): 34 s each on 16 vCPUs (AMD EPYC).", "Of these, the runs added for the analysis of the shells (methods run: r²SCAN) used 9.1 vCPU-minutes.", "Of these, the runs added for the analysis of the Fermi level (methods run: r²SCAN) used 9.1 vCPU-minutes.", "A calculation may also rest on runs that weren't added for it."]}}